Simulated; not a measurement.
{"film": "amorphous CaMgSi₂O₆", "gas": "H₂O", "method": "Plane-wave PAW DFT in VASP 6.6.1, at Γ, in fixed periodic cells with one neutral molecule or atom of the gas. The learned potential PET-MAD-S 1.6, with D3, proposed the sites and paths, and chose the optimiser's steps. Any structure here was then relaxed on r²SCAN+rVV10's own forces, with a cutoff of 400 eV and VASP's standard PAW datasets for most non-metals. Those settings also gave the vibrations, and leave multiple bonds such as N₂'s about 1% too long. Energies are single points at those structures, with more accurate datasets and a cutoff of 600 eV, in r²SCAN+rVV10, rev-vdW-DF2, PBE0-D3(BJ) and r²SCAN. The last lacks long-range dispersion, and any of them may prefer another site or path than the first's. Spin is assumed to be absent. Energies have no zero-point or thermal term, unless they say so.", "cells": "The film is modelled by 6 periodic cells, with no surface, which were chosen from 8 for a low energy, a wide gap and few dangling bonds. First the learned potential PET-MAD-S 1.6 quenched them from the melt at a median of about 70 K/ps, with springs to keep hot anions from pairing. r²SCAN, in an earlier build of our DFT code, then aged each by keeping whichever of over 100 local disturbances lowered it, and r²SCAN+rVV10 relaxed it to zero stress. This case tried 5 of them, with their atoms relaxed again in VASP.", "check_against_measurements": "This case has no verdict of its own. r²SCAN+rVV10's medians, with zero-point energy, were compared with measurements by marks that were set beforehand. For He, Ne, H₂, O₂, Ar and N₂ in plain, melt-quenched amorphous SiO₂ they're 0.07 eV from silica glass's heats of solution on average, and five bind too strongly. That passes the mark of 0.1 eV, but is 64% of their mean size, so it shows little more than that they're small. SiO₂ of ordinary density that was built by bond switching does the same.", "known_errors": "These are in r²SCAN+rVV10, with percentages of the values' mean size. A case's cells scatter by 0.12 eV (33%) on average, as a standard deviation, so a median of five is itself rough. In cells of 22 films, nearly all of light elements, eight k-points, relaxing at the final settings, or single points in a second code (our DFT code) each moved the value by at most 0.006 eV (under 2%) on average, as did eight copies of the cell with one molecule, in the learned potential. A harder search from another seed found a site more than 0.05 eV lower in 1 of 30 cells, by 0.38 eV (57% of that one).", "film_alone": {"atoms_in_a_cell": {"Ca": 11, "Mg": 11, "O": 66, "Si": 22}, "density_g_per_cm3": 2.78, "median_gap_at_Γ_eV": {"r²SCAN+rVV10": 4.52, "rev-vdW-DF2": 3.96, "PBE0-D3(BJ)": 6.47, "r²SCAN": 4.63}}, "definitions": "A cell's energy of solution is that of moving one molecule or atom from the vacuum to the lowest site found in that cell, and is negative where it binds. The gas has to stay whole, with no new covalent bond, though it may bind to a metal's ion, and H₂O, NH₃, HF and H₂ to any cation. The potential relaxed it from dozens of starts in each cell, and r²SCAN+rVV10 from the lowest few of those. A real film also has rare sites that cells so small lack, which could hold the first of a gas more tightly. The gas's vibrations are harmonic, with the film held. One whose force constant is negative or under 0.05 eV/Å² is listed as soft, and is raised to that wherever it's used. The film's strain energy is that of its atoms as they stand, with the gas taken away, minus the relaxed film's. Two of the film's atoms count as bonded up to 0.33 Å beyond their covalent radii's sum, but not a metal to a metal, Si or Ge, nor two cations that only share an edge. A bond is listed as broken or made only if their distance also changes by more than 0.5 Å.", "cells_with_a_value": 5, "doubts": ["Some of these results are doubtful; see the notes after them."], "free_gas_in_r²SCAN+rVV10": {"bonds_Å": [0.964, 0.965], "wavenumbers_per_cm": [1610, 3790, 3910]}, "median_energy_of_solution_eV": {"r²SCAN+rVV10": -1.28, "rev-vdW-DF2": -1.19, "PBE0-D3(BJ)": -1.18, "r²SCAN": -1.03}, "methods_with_dispersion_agree": {"on_the_sign": true, "spread_eV": 0.1, "as_a_percent_of_r²SCAN+rVV10's": 8}, "r²SCAN+rVV10's_median_with_the_gas's_zero-point_energy_eV": -1.18, "by_cell": {"cell 1": {"energy_above_the_free_gas_eV": {"r²SCAN+rVV10": -1.28, "rev-vdW-DF2": -1.19, "PBE0-D3(BJ)": -1.18, "r²SCAN": -1.03}, "r²SCAN+rVV10": {"zero-point_energy_above_the_free_gas's_eV": 0.1, "gas's_wavenumbers_per_cm": [250, 300, 410, 820, 930, 1140, 1610, 2150, 3250], "gas's_bonds_Å": [0.993, 1.054], "nearest_contacts_Å": "H···O 1.41, H···O 1.78, O···Ca 2.38, O···Ca 2.38, H···O 2.39, H···Mg 2.49", "gas's_Bader_charge": -0.07, "from_its_centre_to_the_untouched_film's_nearest_atom_Å": 0.99, "film's_largest_move_Å": "Ca 1.96", "film's_strain_energy_eV": 0.89, "part_of_that_which_stays_once_the_film_is_relaxed_without_the_gas_eV": 0.53, "film's_bonds_changed": {"broken": {"Ca–O": 11, "Mg–O": 2}, "made": {"Ca–O": 4, "Mg–O": 5}}, "gas's_atoms_from_its_centre_Å": "O 0.01 0.00 -0.07; H 0.64 0.49 0.52; H -0.72 -0.47 0.53", "film's_atoms_within_4_Å_of_that_centre": "Ca -0.70 1.84 -1.40; O -1.60 -1.25 1.32; Ca 0.73 -1.13 -2.03; O 2.10 0.63 1.53; Mg 1.98 -1.45 1.34; O 0.12 2.82 0.55; O 1.47 1.23 -2.22; O 2.21 -1.95 -0.50; O -1.30 0.05 -2.74; O -3.16 0.48 -0.92; O -0.17 0.98 3.23; Si -1.36 -2.82 1.30; Si 1.40 0.53 3.05; O 0.24 -3.07 1.61; O -2.90 1.31 1.61; Si -2.78 -0.44 -2.24; Mg -2.15 -0.04 2.93; O -2.53 -2.02 -1.74; O 1.44 -1.12 3.23; O -0.14 -3.25 -1.82; Ca 3.37 1.62 -0.96; Ca -1.32 2.83 2.31"}}, "cell 2": {"energy_above_the_free_gas_eV": {"r²SCAN+rVV10": -1.08, "rev-vdW-DF2": -0.85, "PBE0-D3(BJ)": -0.94, "r²SCAN": -0.83}, "r²SCAN+rVV10": {"zero-point_energy_above_the_free_gas's_eV": 0.13, "gas's_wavenumbers_per_cm": [210, 360, 410, 580, 820, 1050, 1590, 2670, 3650], "gas's_bonds_Å": [0.972, 1.026], "nearest_contacts_Å": "H···O 1.51, H···O 1.85, O···Mg 2.06, H···Mg 2.09, H···Si 2.47, O···O 2.61", "gas's_Bader_charge": -0.06, "from_its_centre_to_the_untouched_film's_nearest_atom_Å": 2.16, "film's_largest_move_Å": "O 0.40", "film's_strain_energy_eV": 0.47, "film's_bonds_changed": {"made": {"Ca–O": 1}}, "gas's_atoms_from_its_centre_Å": "O 0.04 -0.03 -0.05; H -0.80 -0.41 0.25; H 0.18 0.84 0.48", "film's_atoms_within_4_Å_of_that_centre": "Mg 1.82 -1.05 0.02; Mg 0.57 1.51 -1.47; O 0.73 2.25 0.39; O 2.35 0.64 -1.07; O -1.61 -1.43 1.56; O -1.47 1.80 -1.57; O 0.71 -2.63 0.80; O 0.20 -1.87 -2.33; O 2.36 -0.20 1.83; Si -0.88 -2.77 0.96; O -1.54 -2.84 -0.54; Si -2.77 -0.45 2.16; O -1.94 0.77 2.87; O 0.26 -0.49 3.54; O 0.71 0.68 -3.50; O -1.63 -0.37 -3.23; Si -0.08 -0.78 -3.56; Si -2.30 1.02 -2.71; Si 0.13 3.52 1.15; Ca 2.85 2.04 1.48; Si -0.82 -3.15 -1.99; Si 1.88 -0.64 3.31; O -3.78 0.00 1.04"}}, "cell 3": {"energy_above_the_free_gas_eV": {"r²SCAN+rVV10": -1.07, "rev-vdW-DF2": -0.85, "PBE0-D3(BJ)": -0.97, "r²SCAN": -0.83}, "r²SCAN+rVV10": {"zero-point_energy_above_the_free_gas's_eV": 0.11, "gas's_wavenumbers_per_cm": [230, 300, 390, 660, 810, 1160, 1470, 2450, 3670], "gas's_bonds_Å": [0.973, 1.035], "nearest_contacts_Å": "H···O 1.43, H···O 1.96, O···Mg 2.06, H···O 2.49, H···O 2.50, H···Ca 2.50", "gas's_Bader_charge": -0.07, "from_its_centre_to_the_untouched_film's_nearest_atom_Å": 2.2, "film's_largest_move_Å": "O 0.29", "film's_strain_energy_eV": 0.47, "film's_bonds_changed": "none", "gas's_atoms_from_its_centre_Å": "O 0.04 -0.04 0.02; H -0.53 -0.15 -0.83; H -0.11 0.80 0.48", "film's_atoms_within_4_Å_of_that_centre": "Mg 2.05 -0.07 -0.45; O -1.51 -0.67 -1.73; Ca -1.73 -2.04 0.27; O 2.11 -0.08 1.72; O 0.42 1.80 2.08; Mg 0.84 -1.51 2.19; O 1.31 -0.44 -2.50; O 0.36 -2.76 0.68; O 1.35 2.06 -1.54; O -1.05 -1.29 2.56; Si 1.03 1.13 -2.84; O -1.60 2.76 0.86; O 2.67 -1.94 -0.50; Si 2.05 1.47 2.23; Si -1.05 2.34 2.31; O -0.51 1.65 -3.18; Si 1.81 -3.15 0.15; O -2.01 1.21 2.94; O -3.52 1.38 -0.30; Ca -2.72 1.00 -2.49; O -3.53 -0.85 1.22; Si -1.71 -1.62 -3.03; Mg -0.21 3.32 -1.96; Si -1.54 -0.19 3.63; O 2.88 2.46 1.26"}}, "cell 4": {"energy_above_the_free_gas_eV": {"r²SCAN+rVV10": -1.43, "rev-vdW-DF2": -1.19, "PBE0-D3(BJ)": -1.33, "r²SCAN": -1.2}, "r²SCAN+rVV10": {"zero-point_energy_above_the_free_gas's_eV": 0.11, "gas's_wavenumbers_per_cm": [280, 320, 450, 850, 1020, 1130, 1660, 2610, 2840], "gas's_bonds_Å": [1.018, 1.027], "nearest_contacts_Å": "H···O 1.55, H···O 1.61, O···Mg 2.00, O···Ca 2.36, H···O 2.51, H···Si 2.61", "gas's_Bader_charge": -0.07, "from_its_centre_to_the_untouched_film's_nearest_atom_Å": 1.84, "film's_largest_move_Å": "Ca 0.84", "film's_strain_energy_eV": 0.94, "film's_bonds_changed": {"broken": {"Ca–O": 2, "Mg–O": 1}, "made": {"Ca–O": 1}}, "gas's_atoms_from_its_centre_Å": "O 0.06 0.00 -0.05; H -0.31 0.78 0.48; H -0.58 -0.75 0.24", "film's_atoms_within_4_Å_of_that_centre": "Mg 1.91 -0.73 0.17; Ca -1.15 -0.16 -2.07; O -1.94 -1.48 0.44; O -1.49 1.58 1.23; O 1.21 -2.11 1.38; O 2.64 1.02 0.69; O 0.91 -0.59 -2.97; O -2.28 1.70 -1.40; O 0.89 -2.75 -1.40; Si -2.72 1.73 0.15; Ca -2.25 -0.30 2.37; Si 1.71 -1.94 -2.49; O 3.02 -1.30 -1.55; O -0.50 -0.05 3.78; Si -2.33 -3.08 0.58; O -3.84 0.58 0.41; Mg 0.96 -3.82 0.28; O 2.10 -0.63 3.31"}}, "cell 5": {"energy_above_the_free_gas_eV": {"r²SCAN+rVV10": -1.33, "rev-vdW-DF2": -1.2, "PBE0-D3(BJ)": -1.24, "r²SCAN": -1.1}, "r²SCAN+rVV10": {"zero-point_energy_above_the_free_gas's_eV": 0.11, "gas's_wavenumbers_per_cm": [130, 180, 310, 520, 670, 830, 1590, 3140, 3640], "gas's_bonds_Å": [0.975, 0.998], "nearest_contacts_Å": "H···O 1.68, H···O 2.11, O···Ca 2.34, H···O 2.53, H···Si 2.58, H···Si 2.75", "gas's_Bader_charge": -0.04, "from_its_centre_to_the_untouched_film's_nearest_atom_Å": 2.38, "film's_largest_move_Å": "Ca 0.50", "film's_strain_energy_eV": 0.22, "film's_bonds_changed": {"broken": {"Ca–O": 1}}, "gas's_atoms_from_its_centre_Å": "O 0.06 -0.02 0.01; H -0.70 -0.46 0.42; H -0.26 0.75 -0.55", "film's_atoms_within_4_Å_of_that_centre": "Ca 1.51 -0.13 1.84; O -0.53 2.08 -1.54; O -1.52 -1.44 2.11; O 1.78 -2.27 1.08; O -1.32 1.58 2.47; O -3.07 -1.12 -0.17; O 1.77 1.15 -2.58; O 2.11 -1.55 -2.17; O 3.36 0.71 0.58; Si -2.93 -1.20 1.49; O 0.02 -0.68 -3.47; Si 0.58 2.30 -2.66; Si 1.60 -0.42 -3.23; O 0.47 0.18 3.80; Ca 0.14 -2.89 -2.53; O -3.02 2.37 0.55; Mg -1.99 3.23 -0.86; Ca 3.54 -1.56 -0.49; Si 1.18 -3.70 0.65; Si -2.89 1.76 2.03"}}}, "notes_on_the_results": {"doubts": ["The gas broke up or bonded to the film in 95 of the learned potential's 1118 relaxations to a site. Those runs are left out. Many starts force it into tight places, so that share isn't a likelihood. Such a reaction could hold it more tightly, or carry it through in another form."]}, "run_times": ["r²SCAN+rVV10 relaxation and vibrations of the free gas, in VASP (3 atoms): 507 s on 16 vCPUs (Intel Xeon).", "single points in r²SCAN+rVV10, then rev-vdW-DF2, then r²SCAN, then PBE0-D3(BJ), in VASP, 16 runs (3 to 113 atoms): 158 to 2,425 s each on 16 vCPUs (AMD EPYC, Intel Xeon).", "r²SCAN+rVV10 relaxation of the film alone, in VASP, 14 runs (110 atoms): 193 to 1,992 s each on 16 vCPUs (AMD EPYC, Intel Xeon).", "the search for sites and paths with the learned potential PET-MAD-S 1.6, 5 runs (113 atoms): 6,012 to 13,136 s each on 16 vCPUs (AMD EPYC, Intel Xeon).", "r²SCAN+rVV10 relaxation of the gas at a site, in VASP, 12 runs (113 atoms): 187 to 469 s each on 16 vCPUs (AMD EPYC, Intel Xeon).", "r²SCAN+rVV10 search for the saddle at a top, in VASP, 39 runs (113 atoms): 366 to 3,030 s each on 16 vCPUs (AMD EPYC, Intel Xeon).", "r²SCAN+rVV10 relaxations from both sides of the highest top, in VASP, 6 runs (113 atoms): 1,155 to 2,782 s each on 16 vCPUs (AMD EPYC, Intel Xeon).", "single points in r²SCAN+rVV10, in VASP, 10 runs (110 atoms): 260 to 600 s each on 16 vCPUs (AMD EPYC, Intel Xeon).", "r²SCAN+rVV10 vibrations of the gas in the held film, in VASP, 10 runs (113 atoms): 821 to 1,601 s each on 16 vCPUs (AMD EPYC, Intel Xeon)."]}